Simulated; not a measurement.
{"formula": "SrNiCuSi2", "space_group": "I-4m2", "property": "Bader charges", "method": {"name": "r²SCAN, with Bader's analysis of the density", "program": "our DFT code", "known_error": "In our tests on over 100 crystals, our DFT code's and VASP's mean charges of an element differed by 0.01 e in the median, and by about 0.3 e at most, in perchlorates, where our DFT code's match a calculation with all the electrons."}, "notes": ["A Bader charge is not an oxidation state: in a salt it's usually smaller, and in an alloy it also counts how the atoms share the space.", "Our own script averages the atoms' charges, and gives any maximum of the density on a bond between two like atoms of a non-metal or metalloid to those atoms.", "Electrons between the atoms, as in an electride, count as an atom's unless the density has a maximum there."], "structure": {"cell": {"a": 4.13, "c": 9.855}, "sites": [["Sr", "2a", 0, 0, 0], ["Ni", "2c", 0, 0.5, 0.25], ["Cu", "2d", 0, 0.5, 0.75], ["Si", "4e", 0, 0, 0.3676]], "relaxed_in": "r²SCAN", "starting_structure": "a calculated one from the Alexandria database"}, "values": {"mean_charges_e": {"Sr": 1.35, "Ni": -0.43, "Cu": -0.3, "Si": -0.31}, "mean_basin_volumes_Å3": {"Sr": 16.8, "Ni": 15.2, "Cu": 14.8, "Si": 18.6}}, "ground_state": {"method": "r²SCAN", "program": "our DFT code", "energy_above_hull_meV_per_atom": 57, "magnetic_order": "none"}, "run_times": {"this_property": ["Our DFT code, r²SCAN single point with Bader charges (5 atoms, 1,125 k-points): 19 s on 4 vCPUs (AMD EPYC)."]}}